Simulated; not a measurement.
{"formula": "CsMo3O9", "space_group": "C2/m", "property": "orbital make-up of the electronic states", "method": {"name": "r²SCAN+U (U = 2.7 eV on Mo), with Löwdin's projections of the states", "program": "our DFT code", "known_error": "In our tests on eleven compounds of Cr to Ni, VASP's U, which acts on other orbitals than our DFT code's, gave the d states 1 to 9 points more of the valence edge, in one made the lowest empty state another band's, and moved the d states' centre up by up to 0.4 eV and the anion's p down by up to 0.6 in the five where those were compared, while another choice of orbitals often changes a share by 10 to 60% of itself."}, "notes": ["Our DFT code projects the states on free atoms' orbitals, made orthogonal by Löwdin's method, and our own script averages over energy, so counts and shares are approximate.", "A shell's centre is the mean energy of the middle 80% of its filled states, over all its element's atoms, and its marks are the means around their 10% and 90% points. Its count includes its share of the bonds, so a formally empty shell has one too.", "What a shell has below the lowest energy that is counted, as in the 2s bands of N, O and F, is left out, so its count can be short.", "Energies are from the valence-band top, and states are counted down to −12 eV, or −17 for Cs 5p. A shell may have gaps between its marks, so its centre is a mean and needn't be a level. Weight in a distant band can pull a mark far out, and the centre too.", "The U lowers the filled states of the shell that it acts on and raises the empty ones, so these figures depend on its size.", "The shares of the highest filled and the lowest empty state are means over any states that are degenerate with them. Those within 0.3 eV can differ, since a flatter band nearby can outweigh that state.", "The rest of the states lies in shells that aren't named, such as most elements' outer s, or in no orbital, as between the atoms. Most metals' empty p shells aren't projected on, so their neighbours' counts and shares take in part of that weight.", "The empty d shell of Cs isn't projected on, so the other atoms' shares take in part of that weight.", "These states are calculated without spin–orbit coupling, which would split Cs 5p.", "The remaining notes are on the crystal's structure and ground state.", "A real form can lie above another if it is made at high pressure or temperature. DFT can also misrank two forms, as r²SCAN puts rutile above anatase, and hcp Co above bcc.", "r²SCAN+U can choose the wrong magnetic order, or give one to a crystal that really has none."], "caution": "The crystal's structure or ground state is in some doubt; see the notes after the results.", "structure": {"cell": {"a": 16.443, "b": 7.68, "c": 6.435, "beta": 94.21}, "sites": [["Cs", "4i", 0.1987, 0, 0.8253], ["Mo", "4i", 0.3911, 0, 0.3525], ["Mo", "8j", 0.0531, 0.2394, 0.2702], ["O", "4g", 0, 0.2451, 0], ["O", "4i", 0.0322, 0, 0.2959], ["O", "4i", 0.2997, 0, 0.4605], ["O", "4i", 0.3669, 0, 0.0908], ["O", "4i", 0.4647, 0, 0.6915], ["O", "8j", 0.0731, 0.2643, 0.5913], ["O", "8j", 0.1519, 0.2315, 0.2195]], "relaxed_in": "r²SCAN+U (U = 2.7 eV on Mo)", "starting_structure": "a measured one from the Crystallography Open Database"}, "values": {"filled_shells": {"Cs 5p": {"electrons_per_atom": 6.0, "centre_eV": -7.35, "lower_mark_eV": -7.6, "upper_mark_eV": -6.1}, "Mo 4d": {"electrons_per_atom": 3.4, "centre_eV": -5.42, "lower_mark_eV": -7.1, "upper_mark_eV": -2.6}, "O 2p": {"electrons_per_atom": 4.7, "centre_eV": -4.06, "lower_mark_eV": -6.6, "upper_mark_eV": -2.3}}, "shares_within_0.3_eV_of_the_valence_band_top_percent": {"Mo 4d": 69, "O 2p": 28, "the rest": 3}, "shares_within_0.3_eV_of_the_conduction_band_bottom_percent": {"Mo 4d": 57, "O 2p": 38, "the rest": 4}, "shares_of_the_highest_filled_state_percent": {"Mo 4d": 66, "O 2p": 30, "the rest": 3}, "shares_of_the_lowest_empty_state_percent": {"Mo 4d": 58, "O 2p": 38, "the rest": 4}}, "ground_state": {"method": "r²SCAN+U", "program": "our DFT code", "energy_above_hull_meV_per_atom": 34, "magnetic_order": "antiferromagnetic"}, "notes_on_the_results": {"notes": ["The highest energy at which Cs 5p holds most of the states is −7.28 eV, with no empty range between that and the next filled states.", "The remaining notes are on the crystal's structure and ground state.", "The crystal lies 34 meV per atom above another structure of this formula, one from our own calculations in space group P2_1.", "Where a spin is spread over several atoms, as here, the gap in r²SCAN+U was mostly from a tenth to nearly all of HSE06's in our tests."]}, "run_times": {"this_property": ["Our DFT code, r²SCAN+U single point with density of states (26 atoms, 5×5×5 k-mesh, 576-point k-mesh for the density of states, spin-polarised): 5.6 min on 16 vCPUs (AMD EPYC)."]}}